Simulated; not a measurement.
{"formula": "NiPd4Au", "space_group": "Pmmm", "property": "orbital make-up of the electronic states", "method": {"name": "r²SCAN, with Löwdin's projections of the states", "program": "our DFT code", "known_error": "In our tests on 61 crystals, our DFT code and VASP agreed within 0.05 eV on a centre and 1 point on a share nine times in ten, but another choice of orbitals often changes a share by 10 to 60% of itself, and typically moves a centre by 0.1 eV, or by 0.3 for an early metal's d and 0.7 for a metal's p."}, "notes": ["Our DFT code projects the states on free atoms' orbitals, made orthogonal by Löwdin's method, and our own script averages over energy, so counts and shares are approximate.", "A shell's centre is the mean energy of the middle 80% of its filled states, over all its element's atoms, and its marks are the means around their 10% and 90% points. Its count includes its share of the bonds, so a formally empty shell has one too.", "Energies are from the Fermi level, and states are counted down to −12 eV. A shell may have gaps between its marks, so its centre is a mean and needn't be a level. Weight in a distant band can pull a mark far out, and the centre too.", "Densities of states are of both spins, and are converged to about 5%, except beside narrow peaks and in dips. Those at the Fermi level are averaged over about 0.1 eV, so beside a steep edge they take in its tail.", "The rest of the states lies in shells that aren't named, such as most elements' outer s, or in no orbital, as between the atoms. Most metals' empty p shells aren't projected on, so their neighbours' counts and shares take in part of that weight.", "These states are calculated without spin–orbit coupling, which would split Au 5d.", "The remaining notes are on the crystal's structure and ground state.", "r²SCAN can give a metal moments that are too large, or that the real one lacks, and can choose the wrong order."], "values": {"filled_shells": {"Ni 3d": {"electrons_per_atom": 8.6, "centre_eV": -2.29, "lower_mark_eV": -4.1, "upper_mark_eV": -0.7}, "Pd 4d": {"electrons_per_atom": 9.4, "centre_eV": -2.48, "lower_mark_eV": -4.7, "upper_mark_eV": -0.5}, "Au 5d": {"electrons_per_atom": 9.7, "centre_eV": -4.12, "lower_mark_eV": -5.7, "upper_mark_eV": -1.5}}, "states_at_the_fermi_level_per_eV_per_atom": 0.9, "mean_states_per_eV_per_atom_in_ranges_from_the_fermi_level": {"−1.5 to 0 eV": 1.68, "−0.3 to 0 eV": 1.35, "0 to 0.3 eV": 0.63, "0 to 1.5 eV": 0.45}, "shares_at_the_fermi_level_percent": {"Pd 4d": 70, "Ni 3d": 15, "Au 5d": 5, "the rest": 10}, "states_at_the_fermi_level_per_eV_per_atom_of_its_element": {"Ni 3d": 0.83, "Pd 4d": 0.94, "Au 5d": 0.26}}, "structure": {"cell": {"a": 2.772, "b": 3.861, "c": 8.325}, "sites": [["Ni", "1a", 0, 0, 0], ["Pd", "2q", 0, 0, 0.3197], ["Pd", "2t", 0.5, 0.5, 0.1564], ["Au", "1h", 0.5, 0.5, 0.5]], "relaxed_in": "r²SCAN", "starting_structure": "a calculated one from the Alexandria database"}, "ground_state": {"method": "r²SCAN", "program": "our DFT code", "energy_above_hull_meV_per_atom": 39, "magnetic_order": "ferromagnetic"}, "notes_on_the_results": {"notes": ["Within 1.5 eV of the Fermi level the density of states, per eV and atom and averaged over about 0.1 eV, is highest (1.93) at −1.45 eV. Within 1.5 eV of the Fermi level it is lowest (0.27) at the upper end of that range."]}, "run_times": {"this_property": ["Our DFT code, r²SCAN single point with density of states (6 atoms, 585 k-points, 3,264-point k-mesh for the density of states, spin-polarised): 2.6 min on 16 vCPUs (AMD EPYC)."]}}